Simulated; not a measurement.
{"formula": "Cu3AuIn", "space_group": "Imma", "property": "relaxed structure and formation energy", "method": {"name": "r²SCAN", "program": "dft", "known_error": "On alloys and other crystals with few anions or none in our tests, it missed measured formation enthalpies by 0.05 eV per atom and volumes by 1.5% on average. Its competing phases and elements may have used any of our builds. Put on one zero, their energies agreed within 0.13 meV per atom in nine of ten, but about one magnetic run in fifty ended in another state."}, "notes": ["A learned potential took the relaxation's first steps, and DFT finished it. No distortion of lower symmetry was looked for, except any that an order of spins or orbitals brings, so the crystal may be unstable against one.", "The values with spin–orbit coupling rest on a further run, with no atom moved. All the others leave it out.", "The hull is built from a list of measured and predicted phases of these elements, in the same method. Most of those were relaxed by a learned potential and then loosely by DFT, which in a few left the potential's cell as it was.", "In our tests the cohesive energies of 22 transition metals missed by 0.4 eV per atom on average, and a compound carries its elements' errors in proportion.", "The states at the Fermi level are averaged over about 0.1 eV.", "A label such as Cu1 counts that element's sites, in the structure's order.", "The formation energy is relative to fcc Cu, fcc Au and tetragonal In.", "Our list of phases has no other structure of this formula, so none was compared."], "structure": {"cell": {"a": 4.084, "b": 5.59, "c": 12.84}, "sites": [["Cu", "4a", 0, 0, 0], ["Cu", "8h", 0, 0.0176, 0.1966], ["Au", "4e", 0, 0.25, 0.3921], ["In", "4e", 0, 0.25, 0.6154]], "relaxed_in": "r²SCAN", "before_relaxation": {"source": "a calculated one from the Alexandria database", "space_group": "C2/m", "cell": {"a": 13.631, "b": 5.565, "c": 4.198, "beta": 107.04}, "sites": [["Cu", "4e", 0.25, 0.25, 0], ["Cu", "8j", 0.0534, 0.2378, 0.8013], ["Au", "4i", 0.1399, 0, 0.3848], ["In", "4i", 0.3631, 0, 0.6157]]}}, "values": {"formation_energy_eV_per_atom": -0.038, "energy_above_hull_meV_per_atom": 74, "cohesive_energy_eV_per_atom": 3.54, "band_gap_eV": 0.0, "states_at_fermi_level_per_eV_per_atom": 0.26, "unenhanced_sommerfeld_coefficient_mJ_per_K2_per_mol_of_atoms": 0.61, "density_g_per_cm3": 11.39, "volume_Å3_per_atom": 14.66, "magnetic_order": "none", "formation_energy_with_spin_orbit_eV_per_atom": -0.047, "band_gap_with_spin_orbit_eV": 0.0, "states_at_fermi_level_with_spin_orbit_per_eV_per_atom": 0.26, "dimensions_of_bonding": 3, "is_polar": false, "nearest_neighbours_Å": {"Cu–Cu": 2.46, "Cu–Au": 2.67, "Cu–In": 2.74}, "neighbours": {"Cu1": "4 Cu (2 at 2.53 and 2 at 2.79 Å), 4 Au at 2.84 Å and 4 In at 2.88 Å [cuboctahedron]", "Cu2": "5 Cu (4 at 2.46 to 2.60 and 1 at 2.99 Å), 3 Au (2 at 2.67 and 1 at 2.83 Å) and 3 In (2 at 2.74 and 1 at 2.84 Å)", "Au": "10 Cu (4 at 2.67, 2 at 2.83 and 4 at 2.84 Å) and 3 In (2 at 2.80 and 1 at 2.87 Å)", "In": "10 Cu (4 at 2.74, 2 at 2.84 and 4 at 2.88 Å) and 3 Au (2 at 2.80 and 1 at 2.87 Å)"}, "shortest_distances_of_other_pairs_Å": {"Au–Au": 3.94}, "lowest_mixture_of_other_formulas": [{"formula": "Cu", "share_of_atoms": 0.6}, {"formula": "AuIn", "space_group": "Cmcm", "share_of_atoms": 0.4, "formation_energy_eV_per_atom": -0.28, "structure_is_from": "our own calculations"}], "energy_above_that_mixture_meV_per_atom": 74}, "notes_on_the_results": {"notes": ["The crystal's relaxation began in space group C2/m with 10 atoms in the primitive cell, and ended within 0.03 Å of the higher symmetry of space group Imma.", "No lower state came from starting with parallel spins."]}, "run_times": {"relaxation_and_ground_state": ["The learned potential PET-MAD, first guess at the structure, which DFT may not use (10 atoms): 14 s on 4 vCPUs (AMD EPYC).", "r²SCAN single point, 5 runs (10 atoms): from 21 s (240 k-points, spin-polarised, light settings) to 35 s (64 k-points, spin-polarised) on 4 vCPUs (Intel Xeon), summing to 2.4 min.", "r²SCAN relaxation, 2 runs (10 atoms): 27 s (243 k-points, 7 steps) and 37 s (576 k-points, 5 steps) on 16 vCPUs (Intel Xeon).", "r²SCAN single point with band energies (10 atoms, 320 k-points, bands at 249 k-points): 26 s on 16 vCPUs (Intel Xeon).", "r²SCAN single point with density of states (10 atoms, 144 k-points, 1,152-point k-mesh for the density of states): 11 s on 16 vCPUs (Intel Xeon).", "r²SCAN+SOC single point with density of states (10 atoms, 144 k-points, 1,152-point k-mesh for the density of states): 41 s on 16 vCPUs (Intel Xeon).", "Together these used 48 vCPU-minutes."]}}